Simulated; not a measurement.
{"formula": "Er(SeO3)F", "space_group": "P2_1/c", "property": "Bader charges", "method": {"name": "r²SCAN, with Bader's analysis of the density", "program": "our DFT code", "known_error": "In our tests on ten compounds of lanthanides with 4f in the core, our DFT code's charge on the lanthanide was 0.03 to 0.08 e higher than VASP's, and no other element's differed by more."}, "notes": ["Sites are numbered by element in the order of the structure's list, and are given only where an element's atoms differ by 0.05 e or more.", "A Bader charge is not an oxidation state: in a salt it's usually smaller, and in an alloy it also counts how the atoms share the space.", "Our own script averages the atoms' charges, and gives any maximum of the density on a bond between two like atoms of a non-metal or metalloid to those atoms.", "The remaining notes are on the crystal's structure and ground state.", "Er is calculated as trivalent, with its 4f electrons held in the core, so their moment and levels are left out. Its PAW file is pslibrary's, regenerated with an added f projector that was set by agreement with VASP.", "The gap in r²SCAN is usually too narrow, but the 4f levels that are left out, above all Pr's and Tb's, can really lie inside a wide gap, and make the real one narrower still."], "structure": {"cell": {"a": 6.526, "b": 6.854, "c": 7.105, "beta": 98.58}, "sites": [["Er", "4e", 0.1377, 0.1413, 0.3245], ["Se", "4e", 0.3532, 0.6188, 0.2899], ["O", "4e", 0.1749, 0.0315, 0.6486], ["O", "4e", 0.1778, 0.6932, 0.7799], ["O", "4e", 0.4836, 0.1851, 0.361], ["F", "4e", 0.1636, 0.1179, 0.0252]], "relaxed_in": "r²SCAN", "starting_structure": "a calculated one from the Materials Project"}, "values": {"mean_charges_e": {"Er": 2.32, "Se": 2.12, "O": -1.21, "F": -0.8}, "charges_of_unlike_sites_e": {"O1": -1.24, "O2": -1.22, "O3": -1.18}, "mean_basin_volumes_Å3": {"Er": 12.2, "Se": 13.4, "O": 13.5, "F": 12.3}}, "ground_state": {"method": "r²SCAN", "program": "our DFT code", "energy_above_hull_meV_per_atom": 0, "magnetic_order_without_4f_moments": "none"}, "run_times": {"this_property": ["Our DFT code, r²SCAN single point with Bader charges (24 atoms, 126 k-points): 18 s on 16 vCPUs (AMD EPYC)."]}}